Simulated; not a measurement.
{"formula": "La2Sc2O", "space_group": "P4/mmm", "property": "relaxed structure and formation energy", "method": {"name": "r²SCAN", "program": "dft", "known_error": "On compounds other than oxides and halides in our tests, it missed measured formation enthalpies by 0.06 eV per atom and volumes by 1.6% on average. Its competing phases and elements may have used one too. Put on one zero, their energies agreed within 0.13 meV per atom in nine of ten, but about one magnetic run in fifty ended in another state."}, "notes": ["A learned potential took the relaxation's first steps, and DFT finished it. No distortion of lower symmetry was looked for, except any that an order of spins or orbitals brings, so the crystal may be unstable against one.", "The hull is built from a list of measured and predicted phases of these elements, in the same method. Most of those were relaxed by a learned potential and then loosely by DFT, which in a few left the potential's cell as it was.", "In our tests the cohesive energies of 22 transition metals missed by 0.4 eV per atom on average, and a compound carries its elements' errors in proportion.", "The states at the Fermi level are averaged over about 0.1 eV.", "A label such as Sc1 counts that element's sites, in the structure's order.", "The formation energy is relative to double hcp La, hcp Sc (ferromagnetic in r²SCAN, unlike the real metal; the moments lower it by about 40 meV per atom) and O₂ molecules.", "Our list of phases has no other structure of this formula, so none was compared."], "structure": {"cell": {"a": 5.368, "c": 4.193}, "sites": [["La", "2e", 0, 0.5, 0.5], ["Sc", "1a", 0, 0, 0], ["Sc", "1c", 0.5, 0.5, 0], ["O", "1b", 0, 0, 0.5]], "relaxed_in": "r²SCAN", "before_relaxation": {"source": "a calculated one from the Alexandria database", "space_group": "P4/mmm", "cell": {"a": 5.328, "c": 4.256}, "sites": [["La", "2e", 0, 0.5, 0.5], ["Sc", "1a", 0, 0, 0], ["Sc", "1c", 0.5, 0.5, 0], ["O", "1b", 0, 0, 0.5]]}}, "values": {"formation_energy_eV_per_atom": -1.283, "energy_above_hull_meV_per_atom": 3, "cohesive_energy_eV_per_atom": 5.03, "band_gap_eV": 0.0, "states_at_fermi_level_per_eV_per_atom": 0.65, "unenhanced_sommerfeld_coefficient_mJ_per_K2_per_mol_of_atoms": 1.52, "density_g_per_cm3": 5.27, "volume_Å3_per_atom": 24.16, "magnetic_order": "none", "dimensions_of_bonding": 3, "is_polar": false, "nearest_neighbours_Å": {"Sc–O": 2.1, "La–O": 2.68, "La–Sc": 3.41}, "neighbours": {"La": "2 O at 2.68 Å (180° apart), 8 Sc at 3.41 Å and 4 La at 3.80 Å", "Sc1": "2 O at 2.10 Å (180° apart), 8 La at 3.41 Å and 4 Sc at 3.80 Å", "Sc2": "8 La at 3.41 Å and 4 Sc at 3.80 Å", "O": "2 Sc at 2.10 Å (180° apart) and 4 La at 2.68 Å [OSc₂La₄ octahedron]"}, "lowest_mixture_of_other_formulas": [{"formula": "La", "share_of_atoms": 0.4}, {"formula": "Sc2O3", "space_group": "Ia-3", "share_of_atoms": 0.333, "formation_energy_eV_per_atom": -3.857, "structure_is_from": "the Materials Project"}, {"formula": "Sc", "share_of_atoms": 0.267}], "energy_above_that_mixture_meV_per_atom": 3}, "notes_on_the_results": {"notes": ["The relaxed crystal is itself among the listed phases, one from Alexandria.", "No lower state came from starting with parallel or opposed spins."]}, "run_times": {"relaxation_and_ground_state": ["The learned potential PET-MAD, first guess at the structure, which DFT may not use (5 atoms): 10 s on 4 vCPUs (Intel Xeon).", "r²SCAN single point, 12 runs: from 4 s (5 atoms, 250 k-points, light settings) to 23 s (10 atoms, 160 k-points, spin-polarised, light settings) on 4 vCPUs (AMD EPYC), summing to 1.9 min.", "r²SCAN relaxation (5 atoms, 300 k-points, 4 steps): 6 s on 4 vCPUs (AMD EPYC).", "r²SCAN single point with band energies (5 atoms, 360 k-points, bands at 181 k-points): 11 s on 4 vCPUs (AMD EPYC).", "Together these used 9.4 vCPU-minutes."]}}